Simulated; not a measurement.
{"material": "amorphous Al₀.₆Er₀.₄O₁.₅ on Si", "family": "amorphous insulators on silicon, germanium and other cubic channels", "design": {"channel": "Si", "host": "Al", "guest": "Er", "share": 0.4, "nitrogen": 0}, "what": "one periodic stack of amorphous Al₀.₆Er₀.₄O₁.₅ and Si(001), with two interfaces", "formula": "Al30Er20O91Si88", "method": "A stack is periodic, with two abrupt interfaces on Si(001), and has no native oxide, interlayer, hydrogen or fixed charge. The insulator has just enough extra anions to take the electrons of the faces' cut bonds. The insulator was melted and quenched between the faces by the learned potential PET-MAD, with every mass set to 25 u, under restraints that keep the channel whole, its back bonds free of anions, the anions apart and the film unpolarised. Then r²SCAN relaxed it for up to about eight steps at one k-point, with the channel's inner planes held, and lined up the two sides by the potentials at their atoms. The insulator's edges are medians over 6 cells of the glass alone, which PET-MAD quenched and r²SCAN relaxed. They are from PBE0 with 1/ε∞ of exact exchange, in one snapshot of PET-MAD's zero-point and 300 K vibrations. The channel's edges are HSE06's at r²SCAN's lattice, with the valence edge raised as spin–orbit coupling raises r²SCAN's. The code is our DFT code, but for the channel's lattice and spin–orbit shift and the glass's ε∞, which are VASP's.", "check_against_measurements": {"summary": "This method failed its check, against internal photoemission from one group on 12 channels and photoemission from seven groups on silicon. Between channels, a change in the insulator's conduction edge over the channel's valence edge was 0.68 eV off (root mean square), where 0.5 was allowed and predicting no change gives 0.70. A change of insulator was 0.69 eV off for electrons, against 0.64, and 0.87 for holes, against 0.92. Without silica, both were about twice as far off as predicting no change. Against internal photoemission, the conduction edges of insulators other than silica lay 0.5 eV too low on silicon, on average, and 0.5 eV too high on germanium. Barriers for holes were 0.7 eV too high on average, and Al₂O₃'s and HfO₂'s on silicon 0.9 to 2.3 eV too high. Nine of the alloy channels weren't compared, SiGe among them. The channel's gap, which the barrier for electrons subtracts, is unchecked, as are the density, the permittivity and the bonds.", "properties": {}}, "known_limit": "Where our DFT code holds a lanthanide's 4f shell in the core, it uses pslibrary's PAW files with an added f projector. That projector was set by agreement with VASP, so a repeat in VASP isn't wholly independent.", "caveats": ["The potential feels no long-range field, and it sets where the ions near the interface end up, and so the interface's dipole. Melting eight pairs again in r²SCAN moved their mean barriers by up to 0.7 eV, and the standard errors leave that out.", "A stack has a gap if r²SCAN gives it over 0.3 eV at its one k-point. The others are averaged in, and the mean is unsound if they are the majority.", "The learned potential treated Er as Y. DFT has Er with its 4f shell in the core, so the edges leave out any 4f levels.", "By our own rule, a cell is partly crystallised if its cations' strongest Bragg peak is over half a perfect crystal's. Glassy ones have 0.15 to 0.4 of it, and some lie between.", "The hybrid's gaps of these glasses can miss those of real films by about 2 eV either way. Silica's is 9.9 eV against a measured 8.9 (Afanas'ev and Stesmans, 2000)."], "why_null": "On silicon, melts by this potential put the conduction edges of Al₂O₃, AlN and ZrO₂ 0.9 to 1.7 eV below those from internal photoemission, so such melts' barriers are left null where the cations are mostly Al or mostly Zr.", "against_photoemission": "This very pair wasn't compared. In the check's Al₂O₃ on Si, the insulator's conduction edge over the channel's valence edge is 1.37 eV below the median of 4 series of measurements (whose values span 0.6 eV), and the barrier for holes is 1.87 eV above the median of 6 series of measurements (whose values span 1.0 eV). This design may miss by another amount.", "this_stack": {"electron_barrier_ev": null, "hole_barrier_ev": null, "r2scan_gap_at_one_k_point_ev": 1.233}, "mean_of_all_stacks": {"electron_barrier_ev": null, "hole_barrier_ev": null, "percent_with_a_gap": 90.0}, "partly_crystallised": false, "strongest_bragg_peak_of_the_cations": 0.148, "mean_atom_of_the_channel_faces": {"bonds_to_insulator_anions": 2.0, "bonds_to_insulator_cations": 0.0, "bonds_along_the_face": 0.0, "share_with_under_four_bonds": 0.0}, "largest_force_left_ev_angstrom": 0.118, "quench_ps": 13.8, "structure_from_learned_potential": {"lattice_angstrom": [[10.88, 0.0, 0.0], [0.0, 10.88, 0.0], [0.0, 0.0, 31.598]], "sites_fractional": [["Si", 0.9859, 0.9858, 0.4238], ["Si", 0.283, 0.2732, 0.4317], ["Si", 0.0139, 0.5128, 0.4336], ["Si", 0.2132, 0.7374, 0.433], ["Si", 0.5319, 0.0214, 0.4316], ["Si", 0.728, 0.2387, 0.4319], ["Si", 0.4907, 0.4837, 0.4331], ["Si", 0.7755, 0.7785, 0.4301], ["Si", 0.1295, 0.375, 0.3907], ["Si", 0.3827, 0.1253, 0.3894], ["Si", 0.123, 0.8719, 0.3833], ["Si", 0.3749, 0.632, 0.3939], ["Si", 0.6222, 0.3751, 0.3871], ["Si", 0.8734, 0.1347, 0.388], ["Si", 0.6308, 0.8794, 0.3869], ["Si", 0.8743, 0.6229, 0.3898], ["Si", 0.0035, 0.2539, 0.3456], ["Si", 0.2541, 0.0024, 0.3452], ["Si", 0.9965, 0.7446, 0.3433], ["Si", 0.2526, 0.5048, 0.347], ["Si", 0.4999, 0.2499, 0.3438], ["Si", 0.7538, 0.0044, 0.3439], ["Si", 0.4995, 0.7516, 0.3469], ["Si", 0.75, 0.5004, 0.3455], ["Si", 0.125, 0.125, 0.3013], ["Si", 0.375, 0.375, 0.3013], ["Si", 0.125, 0.625, 0.3013], ["Si", 0.375, 0.875, 0.3013], ["Si", 0.625, 0.125, 0.3013], ["Si", 0.875, 0.375, 0.3013], ["Si", 0.625, 0.625, 0.3013], ["Si", 0.875, 0.875, 0.3013], ["Si", 0.0, 0.0, 0.2582], ["Si", 0.25, 0.25, 0.2582], ["Si", 0.0, 0.5, 0.2582], ["Si", 0.25, 0.75, 0.2582], ["Si", 0.5, 0.0, 0.2582], ["Si", 0.75, 0.25, 0.2582], ["Si", 0.5, 0.5, 0.2582], ["Si", 0.75, 0.75, 0.2582], ["Si", 0.125, 0.375, 0.2152], ["Si", 0.375, 0.125, 0.2152], ["Si", 0.125, 0.875, 0.2152], ["Si", 0.375, 0.625, 0.2152], ["Si", 0.625, 0.375, 0.2152], ["Si", 0.875, 0.125, 0.2152], ["Si", 0.625, 0.875, 0.2152], ["Si", 0.875, 0.625, 0.2152], ["Si", 0.0, 0.25, 0.1722], ["Si", 0.25, 0.0, 0.1722], ["Si", 0.0, 0.75, 0.1722], ["Si", 0.25, 0.5, 0.1722], ["Si", 0.5, 0.25, 0.1722], ["Si", 0.75, 0.0, 0.1722], ["Si", 0.5, 0.75, 0.1722], ["Si", 0.75, 0.5, 0.1722], ["Si", 0.125, 0.125, 0.1291], ["Si", 0.375, 0.375, 0.1291], ["Si", 0.125, 0.625, 0.1291], ["Si", 0.375, 0.875, 0.1291], ["Si", 0.625, 0.125, 0.1291], ["Si", 0.875, 0.375, 0.1291], ["Si", 0.625, 0.625, 0.1291], ["Si", 0.875, 0.875, 0.1291], ["Si", 0.0005, 0.0017, 0.0854], ["Si", 0.2452, 0.2542, 0.0849], ["Si", 0.9974, 0.5028, 0.0854], ["Si", 0.2549, 0.7485, 0.0842], ["Si", 0.5049, 0.994, 0.0868], ["Si", 0.7495, 0.2517, 0.0898], ["Si", 0.4946, 0.5074, 0.0838], ["Si", 0.7482, 0.7513, 0.0833], ["Si", 0.1245, 0.3863, 0.0396], ["Si", 0.375, 0.1192, 0.0481], ["Si", 0.1294, 0.8776, 0.0432], ["Si", 0.3774, 0.6319, 0.0339], ["Si", 0.6277, 0.3755, 0.0482], ["Si", 0.8703, 0.1327, 0.0459], ["Si", 0.6308, 0.8827, 0.0378], ["Si", 0.8711, 0.6228, 0.0403], ["Si", 0.9702, 0.277, 0.0036], ["Si", 0.2741, 0.9868, 0.001], ["Si", 0.0114, 0.7449, 0.0019], ["Si", 0.2157, 0.536, 0.9921], ["Si", 0.5121, 0.2361, 0.0102], ["Si", 0.7289, 0.0466, 0.9976], ["Si", 0.4912, 0.7843, 0.9906], ["Si", 0.7565, 0.4734, 0.9998], ["Er", 0.3691, 0.7211, 0.5754], ["Er", 0.5267, 0.958, 0.7596], ["O", 0.3923, 0.8046, 0.7805], ["O", 0.4455, 0.1032, 0.6257], ["Al", 0.4445, 0.1777, 0.8379], ["Er", 0.3788, 0.3752, 0.5313], ["O", 0.6403, 0.0519, 0.7075], ["O", 0.2283, 0.2144, 0.6472], ["O", 0.386, 0.849, 0.6382], ["Al", 0.0075, 0.1607, 0.7617], ["O", 0.1703, 0.1929, 0.8882], ["O", 0.2633, 0.5231, 0.5475], ["O", 0.0116, 0.7208, 0.6659], ["O", 0.5431, 0.4852, 0.5599], ["O", 0.6657, 0.9285, 0.8882], ["O", 0.6949, 0.9181, 0.5342], ["Er", 0.8146, 0.7012, 0.6901], ["Al", 0.8114, 0.7853, 0.5279], ["Er", 0.1763, 0.3947, 0.6075], ["O", 0.1496, 0.0171, 0.5392], ["O", 0.0571, 0.2277, 0.8105], ["O", 0.9432, 0.5971, 0.8124], ["O", 0.3268, 0.5618, 0.7576], ["Al", 0.6842, 0.3082, 0.8408], ["Al", 0.2663, 0.7126, 0.7653], ["O", 0.4868, 0.9513, 0.4734], ["Al", 0.2838, 0.1612, 0.7572], ["Er", 0.8681, 0.8831, 0.9084], ["O", 0.4881, 0.8078, 0.8612], ["O", 0.232, 0.2435, 0.5567], ["O", 0.6108, 0.1398, 0.9871], ["O", 0.9249, 0.019, 0.7652], ["O", 0.9569, 0.8566, 0.8346], ["Er", 0.4148, 0.2378, 0.6731], ["Er", 0.0321, 0.827, 0.6053], ["O", 0.6751, 0.5197, 0.9601], ["O", 0.4524, 0.4254, 0.9009], ["O", 0.7719, 0.5155, 0.7132], ["O", 0.7904, 0.2996, 0.6516], ["O", 0.0161, 0.2081, 0.9603], ["O", 0.3113, 0.6443, 0.8638], ["Er", 0.3229, 0.2989, 0.9227], ["Al", 0.5399, 0.8881, 0.5201], ["Er", 0.099, 0.6237, 0.5237], ["Al", 0.5991, 0.4717, 0.9144], ["O", 0.0798, 0.5219, 0.7327], ["O", 0.9973, 0.2388, 0.5183], ["O", 0.2771, 0.3073, 0.7304], ["O", 0.2133, 0.7999, 0.4804], ["Al", 0.1344, 0.1677, 0.5149], ["O", 0.8812, 0.8842, 0.4362], ["O", 0.3053, 0.1668, 0.8118], ["Al", 0.6104, 0.5948, 0.5232], ["Er", 0.433, 0.5002, 0.8388], ["O", 0.8867, 0.2661, 0.7484], ["O", 0.0059, 0.5602, 0.5809], ["Er", 0.423, 0.7123, 0.6841], ["Er", 0.8103, 0.1551, 0.6999], ["O", 0.6422, 0.9322, 0.6231], ["O", 0.798, 0.0413, 0.9523], ["O", 0.4264, 0.3109, 0.9786], ["Er", 0.0332, 0.9199, 0.7127], ["O", 0.7363, 0.7426, 0.4776], ["O", 0.4372, 0.9332, 0.5623], ["O", 0.1216, 0.6173, 0.4462], ["O", 0.5655, 0.4063, 0.6609], ["O", 0.9938, 0.0433, 0.8941], ["Al", 0.6823, 0.9273, 0.6769], ["Al", 0.4872, 0.9547, 0.6151], ["O", 0.3833, 0.8951, 0.979], ["O", 0.3844, 0.3804, 0.4504], ["O", 0.7673, 0.4222, 0.8161], ["O", 0.9783, 0.7989, 0.5169], ["Al", 0.86, 0.2589, 0.601], ["O", 0.9075, 0.782, 0.746], ["O", 0.2266, 0.0543, 0.9574], ["Al", 0.4997, 0.4703, 0.6142], ["O", 0.8584, 0.3659, 0.9818], ["O", 0.8431, 0.9236, 0.6772], ["O", 0.0103, 0.1282, 0.6992], ["O", 0.2311, 0.4932, 0.9424], ["O", 0.5961, 0.5843, 0.873], ["O", 0.5184, 0.7282, 0.5284], ["O", 0.9537, 0.8211, 0.9641], ["Al", 0.0812, 0.1526, 0.6515], ["O", 0.1813, 0.7669, 0.5676], ["O", 0.5439, 0.7678, 0.9427], ["Er", 0.8519, 0.533, 0.87], ["Al", 0.6184, 0.7457, 0.8892], ["Er", 0.8935, 0.4602, 0.7652], ["Al", 0.8927, 0.3488, 0.5085], ["Al", 0.6724, 0.013, 0.841], ["O", 0.7443, 0.1573, 0.8508], ["O", 0.1145, 0.645, 0.986], ["O", 0.7062, 0.3614, 0.8951], ["O", 0.8343, 0.3798, 0.5624], ["O", 0.4036, 0.096, 0.7279], ["O", 0.1747, 0.7583, 0.8073], ["O", 0.1061, 0.9973, 0.6347], ["O", 0.6266, 0.1332, 0.4456], ["Er", 0.2668, 0.0725, 0.5925], ["Al", 0.724, 0.4405, 0.6662], ["O", 0.775, 0.5583, 0.6317], ["O", 0.2138, 0.7524, 0.7139], ["O", 0.8104, 0.1113, 0.593], ["O", 0.5557, 0.5211, 0.477], ["O", 0.7785, 0.3097, 0.4727], ["Er", 0.4448, 0.9555, 0.907], ["Al", 0.1951, 0.5601, 0.8906], ["O", 0.8493, 0.8366, 0.5838], ["O", 0.6121, 0.7946, 0.699], ["O", 0.3792, 0.3676, 0.6068], ["O", 0.242, 0.2202, 0.477], ["Al", 0.0972, 0.3102, 0.8564], ["Al", 0.3382, 0.7924, 0.84], ["Al", 0.1017, 0.9023, 0.5036], ["O", 0.9719, 0.4786, 0.4829], ["O", 0.5279, 0.313, 0.8252], ["Al", 0.7554, 0.968, 0.5838], ["O", 0.015, 0.2631, 0.6178], ["O", 0.7122, 0.9174, 0.7975], ["O", 0.2183, 0.4198, 0.861], ["O", 0.7631, 0.6259, 0.5439], ["Al", 0.845, 0.5366, 0.582], ["O", 0.9632, 0.3574, 0.8824], ["O", 0.4342, 0.151, 0.8924], ["Al", 0.1192, 0.6309, 0.6923], ["Al", 0.1003, 0.1065, 0.929], ["Er", 0.8451, 0.2162, 0.9123], ["O", 0.279, 0.9252, 0.8656], ["Al", 0.8662, 0.883, 0.788], ["O", 0.4546, 0.6185, 0.6278], ["Al", 0.0371, 0.7122, 0.833], ["Er", 0.138, 0.0362, 0.8351], ["O", 0.0575, 0.6393, 0.8828], ["O", 0.0594, 0.02, 0.467], ["Al", 0.2326, 0.459, 0.7274], ["O", 0.5286, 0.052, 0.8195], ["O", 0.7798, 0.7128, 0.892], ["O", 0.152, 0.0633, 0.7587], ["O", 0.2279, 0.5217, 0.6715]]}, "structure_after_r2scan": {"lattice_angstrom": [[10.88, 0.0, 0.0], [0.0, 10.88, 0.0], [0.0, 0.0, 31.598]], "sites_fractional": [["Si", 0.9867, 0.9878, 0.4239], ["Si", 0.2812, 0.2735, 0.4323], ["Si", 0.013, 0.5121, 0.4338], ["Si", 0.2119, 0.7346, 0.4327], ["Si", 0.5308, 0.0208, 0.4325], ["Si", 0.7281, 0.2364, 0.4325], ["Si", 0.4889, 0.4817, 0.4328], ["Si", 0.7777, 0.7811, 0.4302], ["Si", 0.1278, 0.3741, 0.3911], ["Si", 0.3813, 0.1247, 0.3904], ["Si", 0.1226, 0.8717, 0.3837], ["Si", 0.3743, 0.6312, 0.3941], ["Si", 0.6217, 0.3734, 0.3877], ["Si", 0.8733, 0.1351, 0.3882], ["Si", 0.6297, 0.8792, 0.3878], ["Si", 0.8734, 0.6232, 0.3904], ["Si", 0.0029, 0.2532, 0.3452], ["Si", 0.2539, 0.0019, 0.3452], ["Si", 0.9961, 0.7442, 0.3434], ["Si", 0.2517, 0.5041, 0.3469], ["Si", 0.4993, 0.2485, 0.344], ["Si", 0.7532, 0.0037, 0.3441], ["Si", 0.4996, 0.7513, 0.3467], ["Si", 0.7492, 0.4997, 0.3456], ["Si", 0.125, 0.125, 0.3013], ["Si", 0.375, 0.375, 0.3013], ["Si", 0.125, 0.625, 0.3013], ["Si", 0.375, 0.875, 0.3013], ["Si", 0.625, 0.125, 0.3013], ["Si", 0.875, 0.375, 0.3013], ["Si", 0.625, 0.625, 0.3013], ["Si", 0.875, 0.875, 0.3013], ["Si", 0.0, 0.0, 0.2582], ["Si", 0.25, 0.25, 0.2582], ["Si", 0.0, 0.5, 0.2582], ["Si", 0.25, 0.75, 0.2582], ["Si", 0.5, 0.0, 0.2582], ["Si", 0.75, 0.25, 0.2582], ["Si", 0.5, 0.5, 0.2582], ["Si", 0.75, 0.75, 0.2582], ["Si", 0.125, 0.375, 0.2152], ["Si", 0.375, 0.125, 0.2152], ["Si", 0.125, 0.875, 0.2152], ["Si", 0.375, 0.625, 0.2152], ["Si", 0.625, 0.375, 0.2152], ["Si", 0.875, 0.125, 0.2152], ["Si", 0.625, 0.875, 0.2152], ["Si", 0.875, 0.625, 0.2152], ["Si", 0.0, 0.25, 0.1722], ["Si", 0.25, 0.0, 0.1722], ["Si", 0.0, 0.75, 0.1722], ["Si", 0.25, 0.5, 0.1722], ["Si", 0.5, 0.25, 0.1722], ["Si", 0.75, 0.0, 0.1722], ["Si", 0.5, 0.75, 0.1722], ["Si", 0.75, 0.5, 0.1722], ["Si", 0.125, 0.125, 0.1291], ["Si", 0.375, 0.375, 0.1291], ["Si", 0.125, 0.625, 0.1291], ["Si", 0.375, 0.875, 0.1291], ["Si", 0.625, 0.125, 0.1291], ["Si", 0.875, 0.375, 0.1291], ["Si", 0.625, 0.625, 0.1291], ["Si", 0.875, 0.875, 0.1291], ["Si", 0.0017, 0.0003, 0.0852], ["Si", 0.2468, 0.2519, 0.0849], ["Si", 0.999, 0.501, 0.0851], ["Si", 0.2553, 0.7478, 0.0836], ["Si", 0.5064, 0.9917, 0.0867], ["Si", 0.7503, 0.2502, 0.0893], ["Si", 0.4953, 0.5066, 0.0837], ["Si", 0.749, 0.7505, 0.0831], ["Si", 0.1258, 0.3825, 0.039], ["Si", 0.375, 0.1151, 0.0482], ["Si", 0.1286, 0.8754, 0.0421], ["Si", 0.378, 0.6297, 0.0326], ["Si", 0.626, 0.373, 0.0479], ["Si", 0.871, 0.1294, 0.0452], ["Si", 0.6317, 0.8812, 0.0364], ["Si", 0.8723, 0.6214, 0.0402], ["Si", 0.9706, 0.2737, 0.0031], ["Si", 0.2758, 0.9835, 0.0004], ["Si", 0.012, 0.7411, 0.0005], ["Si", 0.2158, 0.532, 0.9916], ["Si", 0.5111, 0.2317, 0.0101], ["Si", 0.7295, 0.0463, 0.9964], ["Si", 0.4914, 0.7833, 0.9892], ["Si", 0.7589, 0.4702, 0.001], ["Er", 0.3748, 0.7174, 0.5807], ["Er", 0.5288, 0.9545, 0.759], ["O", 0.3933, 0.7998, 0.7755], ["O", 0.4411, 0.0915, 0.6269], ["Al", 0.447, 0.1725, 0.8372], ["Er", 0.3671, 0.3568, 0.5311], ["O", 0.646, 0.0456, 0.7097], ["O", 0.2278, 0.1962, 0.6464], ["O", 0.3949, 0.8348, 0.6407], ["Al", 0.0108, 0.1523, 0.761], ["O", 0.1728, 0.1873, 0.8879], ["O", 0.2391, 0.4879, 0.5484], ["O", 0.0009, 0.7137, 0.6641], ["O", 0.5288, 0.4783, 0.5594], ["O", 0.6649, 0.9234, 0.8872], ["O", 0.6862, 0.9119, 0.5354], ["Er", 0.8123, 0.6954, 0.6898], ["Al", 0.8069, 0.781, 0.5282], ["Er", 0.1806, 0.3738, 0.6073], ["O", 0.1503, 0.0054, 0.5393], ["O", 0.0588, 0.2192, 0.8109], ["O", 0.9421, 0.5934, 0.8109], ["O", 0.334, 0.5696, 0.7407], ["Al", 0.689, 0.3038, 0.8406], ["Al", 0.2647, 0.7103, 0.7593], ["O", 0.4835, 0.9535, 0.475], ["Al", 0.2846, 0.1567, 0.7565], ["Er", 0.868, 0.8823, 0.9078], ["O", 0.4922, 0.7988, 0.8572], ["O", 0.2379, 0.2222, 0.5575], ["O", 0.6128, 0.1406, 0.9861], ["O", 0.9204, 0.0151, 0.7613], ["O", 0.969, 0.8542, 0.8312], ["Er", 0.4118, 0.2281, 0.6716], ["Er", 0.028, 0.803, 0.6016], ["O", 0.6793, 0.5179, 0.9609], ["O", 0.46, 0.4172, 0.903], ["O", 0.773, 0.5108, 0.7134], ["O", 0.7981, 0.2942, 0.6528], ["O", 0.0138, 0.2058, 0.9589], ["O", 0.318, 0.6363, 0.865], ["Er", 0.3273, 0.2909, 0.922], ["Al", 0.5325, 0.8808, 0.5206], ["Er", 0.1022, 0.618, 0.5239], ["Al", 0.6074, 0.4661, 0.9155], ["O", 0.0814, 0.5195, 0.7329], ["O", 0.0026, 0.2377, 0.5202], ["O", 0.2758, 0.3021, 0.7287], ["O", 0.2117, 0.7959, 0.4805], ["Al", 0.1342, 0.1559, 0.5144], ["O", 0.8826, 0.8873, 0.4378], ["O", 0.3073, 0.1637, 0.8114], ["Al", 0.5986, 0.5881, 0.5235], ["Er", 0.4415, 0.4935, 0.8435], ["O", 0.8963, 0.2639, 0.747], ["O", 0.9881, 0.5929, 0.5787], ["Er", 0.4344, 0.7005, 0.6871], ["Er", 0.816, 0.1487, 0.7007], ["O", 0.643, 0.9297, 0.6242], ["O", 0.7981, 0.0394, 0.9506], ["O", 0.4208, 0.3014, 0.9784], ["Er", 0.0285, 0.9104, 0.7081], ["O", 0.738, 0.7444, 0.4775], ["O", 0.4323, 0.9223, 0.5647], ["O", 0.1219, 0.6145, 0.447], ["O", 0.5682, 0.3914, 0.6599], ["O", 0.9951, 0.0385, 0.8933], ["Al", 0.685, 0.923, 0.6776], ["Al", 0.4877, 0.9459, 0.6167], ["O", 0.384, 0.8937, 0.9769], ["O", 0.3824, 0.3802, 0.4516], ["O", 0.7728, 0.4161, 0.8152], ["O", 0.9793, 0.7943, 0.5183], ["Al", 0.8613, 0.2554, 0.6008], ["O", 0.9079, 0.7755, 0.7442], ["O", 0.2249, 0.0537, 0.9579], ["Al", 0.4963, 0.4571, 0.6144], ["O", 0.8592, 0.3634, 0.9822], ["O", 0.8442, 0.9184, 0.6766], ["O", 0.0123, 0.1171, 0.6975], ["O", 0.2332, 0.4853, 0.942], ["O", 0.6012, 0.5775, 0.8738], ["O", 0.5067, 0.7212, 0.5288], ["O", 0.9531, 0.8145, 0.9618], ["Al", 0.0795, 0.1365, 0.6491], ["O", 0.1901, 0.7477, 0.569], ["O", 0.5434, 0.7669, 0.9407], ["Er", 0.8575, 0.5288, 0.8678], ["Al", 0.6228, 0.7419, 0.8872], ["Er", 0.8957, 0.4563, 0.7637], ["Al", 0.8964, 0.3455, 0.5088], ["Al", 0.6757, 0.008, 0.84], ["O", 0.7475, 0.1522, 0.8511], ["O", 0.1157, 0.6417, 0.9841], ["O", 0.7138, 0.3579, 0.8947], ["O", 0.8398, 0.3815, 0.5633], ["O", 0.4065, 0.0916, 0.7285], ["O", 0.1851, 0.7362, 0.8059], ["O", 0.1027, 0.9794, 0.6331], ["O", 0.6278, 0.1303, 0.4467], ["Er", 0.2651, 0.0546, 0.5929], ["Al", 0.7251, 0.4331, 0.6664], ["O", 0.7701, 0.554, 0.6322], ["O", 0.199, 0.7535, 0.7104], ["O", 0.8049, 0.111, 0.5913], ["O", 0.5588, 0.5208, 0.4755], ["O", 0.7807, 0.3031, 0.4741], ["Er", 0.4473, 0.9448, 0.9034], ["Al", 0.1982, 0.5527, 0.8902], ["O", 0.8464, 0.8348, 0.5831], ["O", 0.6172, 0.7874, 0.6992], ["O", 0.3785, 0.3511, 0.6084], ["O", 0.2425, 0.2221, 0.4785], ["Al", 0.1016, 0.305, 0.8559], ["Al", 0.3396, 0.781, 0.8367], ["Al", 0.0987, 0.8974, 0.5024], ["O", 0.9722, 0.4765, 0.4833], ["O", 0.5311, 0.3091, 0.8264], ["Al", 0.753, 0.9656, 0.5835], ["O", 0.0168, 0.2511, 0.6164], ["O", 0.7162, 0.9111, 0.7974], ["O", 0.226, 0.4121, 0.8608], ["O", 0.7476, 0.6252, 0.5446], ["Al", 0.8364, 0.5406, 0.5815], ["O", 0.9677, 0.3545, 0.8815], ["O", 0.4347, 0.1419, 0.8916], ["Al", 0.111, 0.6247, 0.6897], ["Al", 0.1001, 0.103, 0.9286], ["Er", 0.8498, 0.2133, 0.911], ["O", 0.2833, 0.9166, 0.8622], ["Al", 0.8702, 0.8786, 0.7859], ["O", 0.4482, 0.6017, 0.6315], ["Al", 0.0414, 0.7054, 0.8307], ["Er", 0.1436, 0.0353, 0.8351], ["O", 0.0605, 0.6297, 0.8804], ["O", 0.0607, 0.0223, 0.4677], ["Al", 0.2298, 0.4528, 0.721], ["O", 0.5326, 0.0486, 0.8181], ["O", 0.7854, 0.711, 0.8888], ["O", 0.1532, 0.0575, 0.7597], ["O", 0.2028, 0.5047, 0.6657]]}, "definitions": "The barrier for holes is the channel's valence edge less the insulator's, and that for electrons is the insulator's conduction edge less the channel's. By our own rule, the glass's valence edge passes over one filled level for every 20 anions, which in oxides usually puts it 0.2 to 0.7 eV under the highest, and with nitrogen can put it further. Its conduction edge passes over up to as many empty levels that are spread over fewer than ten atoms.", "run_times": ["r²SCAN and HSE06 on the channel's crystal in our DFT code (8 atoms): 26 s on 16 vCPUs (Intel Xeon).", "melt, quench and vibrations of the glass with PET-MAD, 6 runs (110 atoms): 2,093 to 2,158 s each on 4 vCPUs (AMD EPYC).", "r²SCAN relaxation of the glass in our DFT code, 6 runs (110 atoms): 193 to 524 s each on 16 vCPUs (AMD EPYC, Intel Xeon).", "levels of the glass in our DFT code, once with HSE06 and twice with dielectric-dependent PBE0, 6 runs (110 atoms): 209 to 415 s each on 16 vCPUs (AMD EPYC, Intel Xeon).", "melt and quench of the insulator on the channel with PET-MAD, 10 runs (229 atoms): 560 to 1,399 s each on 16 vCPUs (AMD EPYC, Intel Xeon).", "r²SCAN relaxation of the stack in our DFT code, 10 runs (229 atoms): 101 to 388 s each on 16 vCPUs (AMD EPYC, Intel Xeon)."]}